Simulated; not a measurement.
{"material": "3 layers of BN, stacked as Ab Bc Ca, in a vertical field", "series": ["3 layers of BN, stacked as Ab Bc Ca: the vertical field changes"], "method": "Plane-wave PAW DFT in VASP, for free-standing layers, in r²SCAN+rVV10, rev-vdW-DF2 and LDA at 550 eV and 15×15 k-points. Each method's structures were relaxed with no field or carriers, and their atoms are held, so only the electrons respond. A uniform field is applied across the layers, with a dipole correction. The stated field is the one in the vacuum, which is D/ε₀, and is positive upward. HSE06 gives single points on the r²SCAN+rVV10 structures, at 450 eV and 12×12 k-points. Levels are generalised Kohn–Sham ones, on the mesh and the lines of symmetry, or for HSE06 on its mesh and at the main method's edges and valleys. There is no spin or spin–orbit coupling. Each layer's type of structure is assumed, and it may never have been made in that form. The FFT grids are set by hand, so that compared runs share them, and VASP warns wherever one is under its accurate size.", "definitions": "A stacking's letters are its planes' sites from the bottom, with capitals for the anions and a space between layers. The potential's step is the electrostatic potential in the vacuum above less that below, and so is positive where the dipole points up. Here the applied field's own drop is taken out, so the step has the layers' own dipole and the induced one. The screened thickness is the step's slope against the field, which for a uniform slab is its thickness times 1 − 1/ε. A gap is null where it wasn't calculated, or where the vacuum's own levels come near the conduction edge. Each list runs over the stated points.", "known_errors": ["The response to a field wasn't checked against measurements. With no field, r²SCAN+rVV10's steps are 10% off measured ones in bilayers and 20% in thicker stacks, for BN and dichalcogenides. It puts MoS₂'s above those of WS₂, MoSe₂ and WSe₂, where the one study of all four puts it lowest.", "With the atoms held, the lattice's own response is missing.", "Band edges and gaps weren't checked against measurements. These methods' gaps, HSE06's included, are usually under a free layer's quasiparticle gap."], "fields_V_per_nm": [-2, -1, -0.4, 0, 0.4, 1, 2], "stack": {"potential's_step_mV": {"r²SCAN+rVV10": [-996.1, -379.4, -9.2, 237.7, 484.6, 855.1, 1472.8], "rev-vdW-DF2": [-981.3, -353.7, 22.8, 274.0, 525.3, 902.4, 1531.1], "LDA": [-948.8, -325.0, 49.3, 299.0, 548.9, 923.9, 1548.8], "HSE06": [-983.9, null, null, 225.5, null, null, 1436.3]}, "screened_thickness_A": {"r²SCAN+rVV10": 6.17, "rev-vdW-DF2": 6.28, "LDA": 6.24, "HSE06": 6.05}, "gap_eV": {"r²SCAN+rVV10": [null, 4.69, 4.792, 4.854, 4.913, 4.974, null], "rev-vdW-DF2": [null, null, 4.145, 4.209, 4.268, 4.346, null], "LDA": [3.736, 3.914, 4.012, 4.074, 4.131, 4.21, 4.18], "HSE06": [null, null, null, 5.588, null, null, null]}}, "r²SCAN+rVV10_structure_of_the_stack": {"cell_A": [[2.1632, -1.2489, 0.0], [2.1632, 1.2489, 0.0], [0.0, 0.0, 21.0]], "fractional_positions": {"N": "0.0000 0.0000 0.3438; 0.3333 0.3333 0.5000; 0.6667 0.6667 0.6562", "B": "0.3333 0.3333 0.3438; 0.6667 0.6667 0.5000; 0.0000 0.0000 0.6562"}}, "run_times": ["r²SCAN+rVV10 relaxation in VASP, 3 runs (2 to 6 atoms): 38 to 393 s each on 8 vCPUs (AMD EPYC).", "r²SCAN+rVV10 single point and bands in a field in VASP, 6 runs (6 atoms): 71 to 145 s each on 16 vCPUs (AMD EPYC).", "r²SCAN+rVV10 single point and bands in VASP (6 atoms): 90 s on 16 vCPUs (AMD EPYC).", "rev-vdW-DF2 relaxation in VASP, 2 runs (2 to 6 atoms): 56 to 284 s each on 8 vCPUs (AMD EPYC, Intel Xeon).", "rev-vdW-DF2 single point and bands in a field in VASP, 6 runs (6 atoms): 40 to 143 s each on 16 vCPUs (AMD EPYC, Intel Xeon).", "rev-vdW-DF2 single point and bands in VASP (6 atoms): 66 s on 16 vCPUs (Intel Xeon).", "LDA relaxation in VASP, 2 runs (2 to 6 atoms): 17 to 138 s each on 8 vCPUs (AMD EPYC).", "LDA single point and bands in a field in VASP, 6 runs (6 atoms): 27 to 88 s each on 16 vCPUs (AMD EPYC, Intel Xeon).", "LDA single point and bands in VASP (6 atoms): 50 s on 16 vCPUs (AMD EPYC).", "HSE06-D3(BJ) single point in VASP, 3 runs (6 atoms): 272 to 309 s each on 32 vCPUs (AMD EPYC)."]}